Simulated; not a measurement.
{"formula": "CdFe2O4", "space_group": "Fd-3m", "property": "a magnetic insulator's quasiparticle gap, and each spin's band edges", "method": {"name": "spin-polarised G₀W₀, starting from the crystal as relaxed in r²SCAN+U (U = 2.5 eV on Fe)", "program": "VASP 6.6.1", "settings": {"start": "r²SCAN+U"}, "as_run": ["The shifts are those of like states in PBEsol+U, at the edges' k-points and others near them in energy. They are found in a fixed potential, so any reordering of the d orbitals is left out."], "by_quantity": ["band gap, least direct gap: G₀W₀ from r²SCAN+U", "band gap: G₀W₀ from r²SCAN+U with spin–orbit coupling"], "spin_orbit_shift_from": {"band gap": "PBEsol+U"}, "in_general": "One step of many-body perturbation theory corrects each spin's band edges, in the ground state's magnetic order. Multiplets and phonons are left out, as is spin–orbit coupling unless named. Against 15 magnets' measured, mostly optical gaps, G₀W₀ from r²SCAN missed by 0.35 eV on average. From HSE06 it was near for Mn²⁺, and otherwise 0.8–1.8 eV too wide. In one more, nearly gapless in r²SCAN, both were far too narrow. VASP calculates every self-energy. Our own scripts extrapolate its results in mesh and basis, carry the basis's effect from state to state by a fit, interpolate between k-points, and add spin–orbit shifts from r²SCAN+U, or else PBEsol+U.", "caveats": ["In tests on several magnets, a second GW code with other pseudopotentials gave gaps up to 0.6 eV wider or narrower, which the stated numerical error doesn't cover.", "Iron's U was chosen here to suit measured enthalpies, one measured voltage and the measured band gap of Fe₂O₃."]}, "notes": ["G₀W₀ from r²SCAN+U, by VASP, on its structure and magnetic order from r²SCAN+U, with the screening's full dependence on frequency and without spin–orbit coupling or phonons. The start has a U of 2.5 eV on Fe, on which the result depends. G₀W₀'s self-energy takes that term's place."], "caution": "Some of these results are doubtful; see the notes after them.", "structure": {"origin_choice": 2, "cell": {"a": 8.733}, "sites": [["Cd", "8a", 0.125, 0.125, 0.125], ["Fe", "16d", 0.5, 0.5, 0.5], ["O", "32e", 0.2673, 0.2673, 0.2673]], "relaxed_in": "r²SCAN+U (U = 2.5 eV on Fe)", "starting_structure": "a calculated one from the Materials Project"}, "values": {"band_gap_by_G₀W₀_from_r²SCAN+U_in_eV": 3.62, "least_direct_gap_within_one_spin_by_G₀W₀_from_r²SCAN+U_in_eV": 3.62, "splitting_of_the_conduction_edge_between_the_spins_by_G₀W₀_from_r²SCAN+U_in_eV": 0, "splitting_of_the_valence_edge_between_the_spins_by_G₀W₀_from_r²SCAN+U_in_eV": 0, "edges_in_opposite_spins_by_G₀W₀_from_r²SCAN+U": false, "band_gap_of_the_r²SCAN+U_run_from_which_G₀W₀_starts_in_eV": 2.48, "margin_from_the_conduction_edge_up_to_the_lowest_empty_d_level_by_G₀W₀_from_r²SCAN+U_in_eV": 0, "band_gap_by_G₀W₀_from_r²SCAN+U_with_spin–orbit_coupling_in_eV": 3.61, "splitting_of_the_conduction_edge_between_the_spins_by_G₀W₀_from_r²SCAN+U_with_spin–orbit_coupling_in_eV": 0, "margin_from_the_conduction_edge_up_to_the_lowest_empty_d_level_by_G₀W₀_from_r²SCAN+U_with_spin–orbit_coupling_in_eV": 0}, "notes_on_the_results": {"notes": ["Band gap by G₀W₀: 3.62 eV, direct. That is in the zone of the magnetic cell, which is twice as large as the crystal's primitive cell and folds its bands. Other k-points, in another valley or along a flat band, lie so near an edge in energy that whether the gap is direct is too close to tell.", "By their charge within the atoms' spheres, the states at the top are 61% O p and 21% Fe d, and those at the bottom 62% Fe d. In these runs r²SCAN+U's own gap is 2.48 eV, and these two states lie 2.51 eV apart in it. The electrons' permittivity ε∞, in the RPA on r²SCAN+U's orbitals, is 5.1 on the finest mesh, and 5.3 on the one before. The quasiparticles' weights Z are 0.73 at the top and 0.70 at the bottom.", "Convergence: meshes of 2 and 8 k-points, with the screening and the empty bands cut off at 100 eV, put the two edge states 3.67 eV apart. Extrapolating the mesh changes that by +0.01 eV, and extrapolating the basis by −0.07 eV. These steps are numerical, and only their sum is G₀W₀'s gap. The basis's effect was found on a coarse mesh, in the chemical cell with parallel spins, with cutoffs of up to 340 eV, and carried to these states by a fit on their orbitals. The gap's numerical error is about ±0.18 eV, mostly from the basis.", "With spin–orbit coupling and the spins along c, the gap is 3.61 eV. The shifts are those of like states in PBEsol+U, at the edges' k-points and others near them in energy. They are found in a fixed potential, so any reordering of the d orbitals is left out. Self-consistent r²SCAN+U was tried first, but didn't finish, or didn't reach this state or find its like levels."], "on_the_method": {"caveats": ["Its least direct gap is in the zone of its magnetic cell, which is larger than the crystal's primitive cell and folds its bands, so an indirect gap can appear direct.", "The gap's numerical error is about ±0.18 eV, mostly from the basis."], "uncertainty_of_the_calculation": {"band gap": "0.18 eV"}}}, "run_times": {"this_calculation": ["VASP, G₀W₀@r²SCAN+U quasiparticle energies with their ground state, 2 runs (100 eV screening cutoff, spin-polarised): 2.7 min (14 atoms, 4 k-points, 448 bands) and 11 min (28 atoms, 2 k-points, 912 bands) on 16 vCPUs (Intel Xeon).", "VASP, G₀W₀@r²SCAN+U quasiparticle energies with their ground state, 3 runs (spin-polarised): from 16 min (14 atoms, 4 k-points, 1,664 bands, 260 eV screening cutoff) to 57 min (14 atoms, 4 k-points, 2,432 bands, 340 eV screening cutoff) on 32 vCPUs, summing to 98 min.", "VASP, r²SCAN+U band energies with and without spin–orbit coupling, including their ground state, with its SCF unconverged (28 atoms, 2 k-points, spin-polarised): 76 min on 16 vCPUs (Intel Xeon).", "VASP, PBEsol+U band energies with and without spin–orbit coupling, including ground states in r²SCAN+U and PBEsol+U (28 atoms, 2 k-points, spin-polarised): 12 min on 16 vCPUs (AMD EPYC).", "Together these used 80 vCPU-hours."]}}